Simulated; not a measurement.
{"formula": "C9H17NO6", "space_group": "P2_1", "property": "refractive index and optical absorption", "method": {"name": "r²SCAN+rVV10 by independent particles, moved to HSE06's gap, without excitons, local fields, phonons or spin–orbit coupling", "program": "dft", "known_error": "In our tests on 54 crystals with direct gaps over 1.2 eV, it missed the refractive index measured below the gap by 3% on average, while Abbe numbers were about a quarter too high, and absorption near the edge was often only half the measured."}, "notes": ["Local fields would lower the index and the absorption most for light polarised perpendicular to its chains.", "The onsets share the error of HSE06's gap. In our tests on 19 crystals other than halides to which it gave over 6 eV, HSE06 missed the measured gap, mostly an edge of absorption, by 0.65 eV on average, and was usually too narrow.", "Coordinates of k are in the reciprocal axes of the conventional cell.", "The remaining notes are on the crystal's structure and ground state.", "The gap in r²SCAN+rVV10 is typically 20 to 30% too narrow, by our tests."], "values": {"refractive_index_at_long_wavelengths": 1.59, "electronic_permittivity": 2.53, "refractive_index_at_589_nm": 1.6, "refractive_index_at_589_nm_by_polarisation": {"at 37° from a": 1.57, "at 47° from c": 1.62, "along b": 1.62}, "birefringence_at_long_wavelengths": 0.044, "birefringence_at_589_nm": 0.046, "abbe_number": 69, "onset_of_direct_absorption_at_1_per_μm_eV": 6.51, "onset_above_band_gap_eV": 0.01, "onset_of_direct_absorption_at_10_per_μm_eV": 6.86, "direct_absorption_at_589_nm_per_μm": 0, "efficiency_of_an_ideal_solar_cell_0.5_μm_thick_by_direct_absorption_percent": 0.0}, "structure": {"cell": {"a": 4.753, "b": 16.596, "c": 6.528, "beta": 100.17}, "sites": [["C", "2a", -0.0043, 0, 0.2724], ["C", "2a", 0.0178, 0.7551, 0.1664], ["C", "2a", 0.0573, 0.1655, 0.8216], ["C", "2a", 0.1327, 0.9499, 0.6321], ["C", "2a", 0.1987, 0.2051, 0.1763], ["C", "2a", 0.2927, 0.1525, 1.0103], ["C", "2a", 0.2481, 0.9758, 0.4371], ["C", "2a", 0.3817, 0.9345, 0.8086], ["C", "2a", 0.4237, 0.2219, 0.3662], ["H", "2a", 0.0079, 0.1789, 0.2217], ["H", "2a", 0.0471, 0.8136, 0.8837], ["H", "2a", 0.0157, 1.0018, 0.6791], ["H", "2a", 0.0774, 0.2933, 0.7284], ["H", "2a", 0.1276, 0.628, 0.1647], ["H", "2a", 0.1218, 0.1506, 0.6741], ["H", "2a", 0.2319, 0.3979, 0.4794], ["H", "2a", 0.3229, 0.0899, 0.0583], ["H", "2a", 0.2465, 0.7671, 0.1961], ["H", "2a", 0.2765, 0.318, 0.0553], ["H", "2a", 0.2168, 0.4747, 1.0115], ["H", "2a", 0.3376, 0.2575, 0.4811], ["H", "2a", 0.38, 0.9093, 0.2231], ["H", "2a", 0.3805, 0.0296, 0.4763], ["H", "2a", 0.4996, 0.1738, 0.9798], ["H", "2a", 0.395, 0.7548, 0.6746], ["H", "2a", 0.4973, 0.6646, 0.5642], ["O", "2a", 0.0276, 0.4576, 0.8978], ["O", "2a", 0.0444, 0.3815, 0.4025], ["O", "2a", 0.1635, 0.5544, 0.6945], ["O", "2a", 0.3943, 0.8706, 0.9129], ["O", "2a", 0.4158, 0.9127, 0.3743], ["O", "2a", 0.4371, 0.491, 0.1621], ["N", "2a", 0.1015, 0.2805, 0.0537]], "relaxed_in": "r²SCAN+rVV10", "starting_structure": "a measured one from the Crystallography Open Database"}, "ground_state": {"method": "r²SCAN+rVV10", "program": "dft", "energy_above_hull_meV_per_atom": 132, "magnetic_order": "none"}, "notes_on_the_results": {"notes": ["Every transition is moved up by 1.32 eV, which makes the least direct gap 6.50 eV, as in HSE06. That is also its band gap.", "The transition across r²SCAN+rVV10's least direct gap, at the zone-boundary point k = (0.5, 0, 0), is weak: its Kane energy 2|p|²/m is 0.16 eV, as a mean over polarisations. Several states lie at each end, and the Kane energy is summed over those at one end. The first transition at that point whose mean Kane energy is 1 eV or more lies 1.40 eV higher.", "Some polarisation reaches 1 per μm at 6.50 eV, and at 6.77 eV all of them do, a spread of 0.28 eV. The first polarisation lies nearly perpendicular to the ab plane and the last at 11° from a, 87° apart.", "Up to 13 eV, the mean ε₂, smoothed, has peaks of 0.43 at 6.9 eV, 1.3 at 8.0 eV and 1.2 at 8.6 eV.", "The remaining notes are on the crystal's structure and ground state.", "Its volume ends 7% smaller than in the measured structure from which it began. The calculation leaves out thermal and zero-point expansion."]}, "run_times": {"this_property": ["HSE06 single point with band energies (66 atoms, 12 k-points, bands at 7 k-points): 2.0 min on 16 vCPUs (AMD EPYC).", "r²SCAN+rVV10 single point with independent-particle optics, 2 runs (66 atoms, 36 k-points): 39 s (1 k-point for the optics, 98 empty bands) and 9.2 min (138 empty bands) on 16 vCPUs (AMD EPYC).", "Together these used 3.2 vCPU-hours."]}}